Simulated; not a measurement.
{"formula": "C12H15N2O4Re", "space_group": "P-1", "property": "electric field gradients and quadrupole couplings", "method": {"name": "r²SCAN+rVV10", "program": "dft", "known_error": "In our tests on 74 crystals, 83 quadrupole couplings of various elements lay typically 10% from the measured ones, and within 25% four times in five, though small ones can be far off."}, "notes": ["The gradients are for atoms at rest. Vzz is the tensor's principal value of largest size. A coupling is the size of eQVzz/h, for the isotope's tabulated quadrupole moment Q (Stone, IAEA, INDC(NDS)-0833, 2021). A site's number counts its element's sites in the structure's order. The gradients are calculated with harder PAW data than usual, which can change the gradients at elements other than Re by about a tenth.", "Spin–orbit coupling is left out, which can move the gradients at and beside Re. In our tests it moved some heavy elements' by next to nothing, and Bi's in Bi₂Se₃ by over half.", "Our tests had no ²H, and no ¹⁴N in a molecule. Where water or a CH₃, NH₃ or NH₄ group turns, a measured coupling is an average, and can be far smaller.", "The remaining notes are on the crystal's structure and ground state.", "In a crystal of molecules, the gap in r²SCAN+rVV10 was typically 35 to 45% narrower than by G₀W₀ in our tests."], "structure": {"cell": {"a": 7.84, "b": 9.369, "c": 10.491, "alpha": 65.25, "beta": 78.56, "gamma": 68.27}, "sites": [["N", "2i", 0.2166, 0.3948, 0.1999], ["N", "2i", 0.2274, 0.6399, 0.0653], ["H", "2i", 0.0155, 0.6629, 0.3292], ["H", "2i", 0.0947, 0.8896, 0.9533], ["H", "2i", 0.1302, 0.011, 0.2797], ["H", "2i", 0.1313, 0.5724, 0.5978], ["H", "2i", 0.1647, 0.0496, 0.6707], ["H", "2i", 0.1939, 0.4811, 0.4182], ["H", "2i", 0.2273, 0.259, 0.4154], ["H", "2i", 0.2447, 0.6653, 0.3128], ["H", "2i", 0.209, 0.8483, 0.1011], ["H", "2i", 0.2687, 0.2918, 0.0427], ["H", "2i", 0.286, 0.6064, 0.8685], ["H", "2i", 0.3108, 0.1417, 0.3073], ["H", "2i", 0.3404, 0.8286, 0.9482], ["H", "2i", 0.4253, 0.631, 0.5497], ["H", "2i", 0.4406, 0.8732, 0.5815], ["Re", "2i", 0.3772, 0.1928, 0.7853], ["C", "2i", 0.0075, 0.0893, 0.3163], ["C", "2i", 0.0186, 0.2214, 0.3395], ["C", "2i", 0.1385, 0.677, 0.614], ["C", "2i", 0.1576, 0.9441, 0.6561], ["C", "2i", 0.1608, 0.591, 0.3216], ["C", "2i", 0.2015, 0.2473, 0.3224], ["C", "2i", 0.201, 0.5432, 0.1991], ["C", "2i", 0.2169, 0.8129, 0.0134], ["C", "2i", 0.2519, 0.3987, 0.0647], ["C", "2i", 0.2593, 0.5525, 0.9803], ["C", "2i", 0.3038, 0.7098, 0.5867], ["C", "2i", 0.3129, 0.8449, 0.6062], ["O", "2i", 0.1853, 0.1831, 0.8982], ["O", "2i", 0.313, 0.2606, 0.6149], ["O", "2i", 0.4646, 0.3309, 0.7964], ["O", "2i", 0.4578, 1.0019, 0.1701]], "relaxed_in": "r²SCAN+rVV10", "starting_structure": "a measured one from the Crystallography Open Database"}, "values": {"sites": {"N1": {"Vzz_1e21_V_per_m2": -4.65, "asymmetry": 0.13, "isotope": "14N", "quadrupole_coupling_size_MHz": 2.3, "highest_NQR_line_MHz": 1.8}, "N2": {"Vzz_1e21_V_per_m2": -4.55, "asymmetry": 0.1, "isotope": "14N", "quadrupole_coupling_size_MHz": 2.25, "highest_NQR_line_MHz": 1.75}, "H1": {"Vzz_1e21_V_per_m2": 2.6, "asymmetry": 0.04, "isotope": "2H", "quadrupole_coupling_size_MHz": 0.18, "highest_NQR_line_MHz": 0.137}, "H2": {"Vzz_1e21_V_per_m2": 2.7, "asymmetry": 0.07, "isotope": "2H", "quadrupole_coupling_size_MHz": 0.186, "highest_NQR_line_MHz": 0.143}, "H3": {"Vzz_1e21_V_per_m2": 2.73, "asymmetry": 0.07, "isotope": "2H", "quadrupole_coupling_size_MHz": 0.189, "highest_NQR_line_MHz": 0.145}, "H4": {"Vzz_1e21_V_per_m2": 2.76, "asymmetry": 0.06, "isotope": "2H", "quadrupole_coupling_size_MHz": 0.191, "highest_NQR_line_MHz": 0.146}, "H5": {"Vzz_1e21_V_per_m2": 2.76, "asymmetry": 0.05, "isotope": "2H", "quadrupole_coupling_size_MHz": 0.191, "highest_NQR_line_MHz": 0.146}, "H6": {"Vzz_1e21_V_per_m2": 2.6, "asymmetry": 0.07, "isotope": "2H", "quadrupole_coupling_size_MHz": 0.18, "highest_NQR_line_MHz": 0.138}, "H7": {"Vzz_1e21_V_per_m2": 2.51, "asymmetry": 0.07, "isotope": "2H", "quadrupole_coupling_size_MHz": 0.174, "highest_NQR_line_MHz": 0.133}, "H8": {"Vzz_1e21_V_per_m2": 2.68, "asymmetry": 0.04, "isotope": "2H", "quadrupole_coupling_size_MHz": 0.185, "highest_NQR_line_MHz": 0.141}, "H9": {"Vzz_1e21_V_per_m2": 2.76, "asymmetry": 0.09, "isotope": "2H", "quadrupole_coupling_size_MHz": 0.19, "highest_NQR_line_MHz": 0.147}, "H10": {"Vzz_1e21_V_per_m2": 2.78, "asymmetry": 0.11, "isotope": "2H", "quadrupole_coupling_size_MHz": 0.192, "highest_NQR_line_MHz": 0.149}, "H11": {"Vzz_1e21_V_per_m2": 2.82, "asymmetry": 0.09, "isotope": "2H", "quadrupole_coupling_size_MHz": 0.195, "highest_NQR_line_MHz": 0.151}, "H12": {"Vzz_1e21_V_per_m2": 2.5, "asymmetry": 0.07, "isotope": "2H", "quadrupole_coupling_size_MHz": 0.173, "highest_NQR_line_MHz": 0.132}, "H13": {"Vzz_1e21_V_per_m2": 2.62, "asymmetry": 0.09, "isotope": "2H", "quadrupole_coupling_size_MHz": 0.181, "highest_NQR_line_MHz": 0.14}, "H14": {"Vzz_1e21_V_per_m2": 2.78, "asymmetry": 0.06, "isotope": "2H", "quadrupole_coupling_size_MHz": 0.192, "highest_NQR_line_MHz": 0.147}, "H15": {"Vzz_1e21_V_per_m2": 2.81, "asymmetry": 0.05, "isotope": "2H", "quadrupole_coupling_size_MHz": 0.195, "highest_NQR_line_MHz": 0.148}, "Re": {"Vzz_1e21_V_per_m2": 2.09, "asymmetry": 0.77, "Vzz_axis": "at 28° to its shortest bond (to O)", "isotope": "187Re", "quadrupole_coupling_size_MHz": 97.8, "highest_NQR_line_MHz": 26.9}, "C1": {"Vzz_1e21_V_per_m2": 3.6, "asymmetry": 0.15}, "C2": {"Vzz_1e21_V_per_m2": 3.13, "asymmetry": 0.55}, "C3": {"Vzz_1e21_V_per_m2": 3.43, "asymmetry": 0.2}, "C4": {"Vzz_1e21_V_per_m2": 3.7, "asymmetry": 0.11}, "C5": {"Vzz_1e21_V_per_m2": 1.62, "asymmetry": 0.21}, "C6": {"Vzz_1e21_V_per_m2": 4.04, "asymmetry": 0.37}, "C7": {"Vzz_1e21_V_per_m2": -2.11, "asymmetry": 0.34}, "C8": {"Vzz_1e21_V_per_m2": 4.16, "asymmetry": 0.02}, "C9": {"Vzz_1e21_V_per_m2": -3.27, "asymmetry": 0.09}, "C10": {"Vzz_1e21_V_per_m2": -3.07, "asymmetry": 0.11}, "C11": {"Vzz_1e21_V_per_m2": 3.81, "asymmetry": 0.07}, "C12": {"Vzz_1e21_V_per_m2": 3.59, "asymmetry": 0.15}, "O1": {"Vzz_1e21_V_per_m2": 2.16, "asymmetry": 0.15, "isotope": "17O", "quadrupole_coupling_size_MHz": 1.34, "highest_NQR_line_MHz": 0.4}, "O2": {"Vzz_1e21_V_per_m2": 2.74, "asymmetry": 0.07, "isotope": "17O", "quadrupole_coupling_size_MHz": 1.7, "highest_NQR_line_MHz": 0.508}, "O3": {"Vzz_1e21_V_per_m2": 2.19, "asymmetry": 0.23, "isotope": "17O", "quadrupole_coupling_size_MHz": 1.36, "highest_NQR_line_MHz": 0.403}, "O4": {"Vzz_1e21_V_per_m2": 2.26, "asymmetry": 0.15, "isotope": "17O", "quadrupole_coupling_size_MHz": 1.4, "highest_NQR_line_MHz": 0.418}}}, "ground_state": {"method": "r²SCAN+rVV10", "program": "dft", "energy_above_hull_meV_per_atom": 152, "magnetic_order": "none"}, "notes_on_the_results": {"notes": ["By Löwdin's projections, Re's d orbitals hold 4.63 electrons, and dxy + dx²−y² − (dxz + dyz)/2 − dz² is +0.01, with z along the axis of Vzz. These counts move charge from anions to cations, so they compare only between sites with like neighbours, and to about 0.03 electron. A positive imbalance makes Vzz more positive, but uneven p orbitals, which aren't counted, often outweigh it.", "The remaining notes are on the crystal's structure and ground state.", "Its volume ends 5% smaller than in the measured structure from which it began. The calculation leaves out thermal and zero-point expansion."]}, "run_times": {"this_property": ["r²SCAN+rVV10 single point with electric field gradients (68 atoms, 60 k-points, 800 eV cutoff): 57 s on 16 vCPUs (AMD EPYC).", "r²SCAN+rVV10 single point (68 atoms, 60 k-points): 67 s on 16 vCPUs (Intel Xeon).", "Together these used 33 vCPU-minutes."]}}